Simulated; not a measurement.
{"formula": "ZrBeHg", "space_group": "Cmcm", "property": "optical response and colour of a metal", "method": {"name": "r²SCAN", "program": "dft", "known_error": "In our tests on 21 metals, its reflectance near 633 nm missed the measured one by 4 percentage points in the median, but by 19 to 28 in copper, TiN and AuAl₂, and in an earlier test by 38 in VN."}, "notes": ["The spectrum is that of independent particles, without local fields or spin–orbit coupling. The free electrons' damping isn't calculated, but taken as 0.1 eV. The transitions between bands are smeared by 0.1 eV, and their lifetimes, which would smooth peaks and dips, are left out.", "A reflectance is a flat surface's at normal incidence, and the colour is that of its mirror reflection in daylight. They and ε are means over polarisations. The film is free-standing and has that mean ε, and the sunlight is AM1.5G. The sphere is far smaller than the wavelength, and a value for a range is a mean over photon energy.", "The lowest plasmon is taken as the first energy at which ε₁ rises through zero with an ε₂ under 2, or under 5 if that zero is sharp. The strongest peak of energy loss can lie far higher."], "values": {"unscreened_plasma_energy_of_free_electrons_eV": 3.41, "least_unscreened_plasma_energy_over_polarisations_eV": 2.08, "polarisation_of_plasmon_and_onset": "along a", "lowest_plasmon_eV": 7.09, "interband_onset_eV": null, "reflectance_percent": {"450 nm": 68, "550 nm": 66, "633 nm": 62, "650 nm": 61}, "permittivity_at_633_nm": {"ε1": 8.5, "ε2": 40}, "interband_ε2": {"0.5 eV": 27, "0.75 eV": 23, "1 eV": 24, "1.25 eV": 29, "1.5 eV": 31, "2 eV": 40, "3 eV": 12, "5 eV": 7.3}, "colour_CIELAB": {"L*": 85, "a*": -3, "b*": -3, "C*": 4}, "sunlight_absorbed_by_an_opaque_piece_percent": 39, "daylight_through_a_10_nm_film_percent": 10, "width_of_hyperbolic_range_eV": 0.0, "absorption_of_a_small_sphere_in_water_um2_per_um3": {"400 to 700 nm": 10, "700 to 1350 nm": 3.2}, "mean_interband_ε2_from_800_to_2500_nm": 26}, "structure": {"cell": {"a": 3.725, "b": 15.33, "c": 3.623}, "sites": [["Zr", "4c", 0, 0.0865, 0.25], ["Be", "4c", 0, 0.4643, 0.25], ["Hg", "4c", 0, 0.301, 0.25]], "relaxed_in": "r²SCAN", "starting_structure": "a calculated one from the Open Quantum Materials Database"}, "ground_state": {"method": "r²SCAN", "program": "dft", "energy_above_hull_meV_per_atom": 0, "magnetic_order": "none"}, "notes_on_the_results": {"notes": ["The free electrons' plasma energy is 3.41 eV (4.2 along a, 2.1 along b and 3.6 along c). The plasmon is given for light polarised along a, where the crystal conducts best. That polarisation's ε₁ first rises through zero at 0.84 eV, but with an ε₂ of 21 that is too damped to count as a plasmon. The lowest zero that is sharp, or has little loss, is the plasmon at 7.09 eV. By axis, the lowest plasmons are: 7.09 eV (a zero at 0.84 eV is too damped) along a, none under 8 eV (a zero at 0.27 eV is too damped) along b and none under 8 eV (a zero at 0.57 eV is too damped) along c.", "Up to 8 eV, the mean ε₂ of the transitions between bands has a local peak of 40 at 2.1 eV. For light polarised along a, the ε₂ of the transitions between bands is already over 1 at 0.3 eV, the lowest energy that is looked at, so no onset is given. A clear window, in which it stays under 1 just above the plasmon, is looked for only where the plasmon lies under 5 eV.", "At 633 nm, depending on the polarisation, it reflects 60% along a, 62% along b and 63% along c, a contrast of 3 points.", "The absorption of a small sphere of it in water has no strong, clear peak between 0.5 and 5 eV, but rises to 65 μm² per μm³ by 5 eV. The sphere's plasmon needs ε₁ near −3.5 and a small ε₂.", "From 5.00 eV to 5.66 eV, ε₁ is negative for one polarisation and positive for another, and that is the widest of several such stretches. But to count as hyperbolic it has to be larger in size than ε₂ in both, and no such range is 0.05 eV wide. Within that stretch it comes nearest at 5.44 eV, where ε is −2.6 + 5.9i along a, 2.2 + 7.7i along b and −2.4 + 6.6i along c."]}, "run_times": {"this_property": ["r²SCAN single point with independent-particle optics (6 atoms, 540 k-points, 78 bands, k·p interpolation between the k-points): 87 s on 4 vCPUs (Intel Xeon)."]}}